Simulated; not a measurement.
{"formula": "RbBa2(N3)5", "space_group": "P2/c", "property": "infrared spectrum", "method": {"name": "r²SCAN, from the harmonic vibrations at Γ and the Born charges", "program": "dft", "known_error": "In our tests of r²SCAN on 200 measured infrared and Raman lines of 41 crystals, half of the frequencies were within 1.6% and nine in ten within 7%, soft ones worst, but no intensity was compared with a measurement."}, "notes": ["By symmetry, the optical modes are 22Ag + 26Bg, seen in Raman spectra alone; and 27Au + 30Bu, seen in infrared spectra alone.", "Only a few kinds of bond are examined in naming a mode's motion, so it may also stretch others.", "The lines are at their harmonic, transverse frequencies. Stability away from Γ wasn't calculated. Intensities are areas, averaged over directions and for a mole of the formula as it's written. A relative one has the largest as 100, and is null where symmetry forbids the line. Brackets give the direction of the field that is absorbed. Only the main shares of the kinetic energy are given.", "The remaining notes are on the crystal's structure and ground state.", "r²SCAN makes azides too stable beside N₂. So an azide can seem stable though the real one would release energy by giving off N₂.", "The gap in r²SCAN is typically 20 to 30% too narrow, by our tests."], "structure": {"cell": {"a": 8.705, "b": 5.642, "c": 14.606, "beta": 126.47}, "sites": [["Rb", "2e", 0, 0.0785, 0.25], ["Ba", "4g", 0.3126, 0.4974, 0.0502], ["N", "2a", 0, 0, 0], ["N", "2d", 0.5, 0, 0], ["N", "2f", 0.5, 0.0046, 0.25], ["N", "2f", 0.5, 0.2122, 0.25], ["N", "2f", 0.5, 0.7968, 0.25], ["N", "4g", 0.0889, 0.4937, 0.1365], ["N", "4g", 0.1336, 0.0037, 0.9985], ["N", "4g", 0.1626, 0.4398, 0.7305], ["N", "4g", 0.2353, 0.3751, 0.8239], ["N", "4g", 0.4277, 0.1733, 0.4468]], "relaxed_in": "r²SCAN", "starting_structure": "a measured one from the Crystallography Open Database"}, "values": {"infrared_active_lines": 57, "strongest_line_cm-1": 2156, "its_intensity_km_per_mol": 3463, "total_intensity_km_per_mol": 11735, "highest_polar_longitudinal_frequency_cm-1": 2208, "lines": [{"frequency_cm-1": 31, "symmetry": "Bu (⊥ b)", "relative_intensity": 0, "raman_active": false, "kinetic_energy": "N 43%, Rb 33%, Ba 23%"}, {"frequency_cm-1": 46, "symmetry": "Au (∥ b)", "relative_intensity": 0, "raman_active": false, "kinetic_energy": "Ba 76%, N 24%"}, {"frequency_cm-1": 49, "symmetry": "Bg", "relative_intensity": null, "raman_active": true, "kinetic_energy": "Ba 59%, N 21%, Rb 20%"}, {"frequency_cm-1": 51, "symmetry": "Bg", "relative_intensity": null, "raman_active": true, "kinetic_energy": "Rb 72%, N 18%"}, {"frequency_cm-1": 53, "symmetry": "Bu (⊥ b)", "relative_intensity": 0, "raman_active": false, "kinetic_energy": "Ba 56%, N 28%, Rb 16%"}, {"frequency_cm-1": 55, "symmetry": "Ag", "relative_intensity": null, "raman_active": true, "kinetic_energy": "Ba 64%, N 18%, Rb 18%"}, {"frequency_cm-1": 66, "symmetry": "Ag", "relative_intensity": null, "raman_active": true, "kinetic_energy": "Rb 63%, N 20%, Ba 18%"}, {"frequency_cm-1": 71, "symmetry": "Au (∥ b)", "relative_intensity": 0, "raman_active": false, "kinetic_energy": "Rb 62%, Ba 23%, N 15%"}, {"frequency_cm-1": 72, "symmetry": "Bu (⊥ b)", "relative_intensity": 0, "raman_active": false, "kinetic_energy": "Rb 66%, Ba 18%, N 16%"}, {"frequency_cm-1": 73, "symmetry": "Bg", "relative_intensity": null, "raman_active": true, "kinetic_energy": "Ba 56%, N 24%, Rb 20%"}, {"frequency_cm-1": 80, "symmetry": "Bg", "relative_intensity": null, "raman_active": true, "kinetic_energy": "N 40%, Ba 40%, Rb 20%"}, {"frequency_cm-1": 85, "symmetry": "Bu (⊥ b)", "relative_intensity": 0, "raman_active": false, "kinetic_energy": "N 78%, Rb 20%", "motion": "shifts N₃ groups"}, {"frequency_cm-1": 85, "symmetry": "Bg", "relative_intensity": null, "raman_active": true, "kinetic_energy": "N 47%, Rb 37%, Ba 16%"}, {"frequency_cm-1": 94, "symmetry": "Bu (⊥ b)", "relative_intensity": 0, "raman_active": false, "kinetic_energy": "N 72%, Ba 23%", "motion": "shifts N₃ groups"}, {"frequency_cm-1": 95, "symmetry": "Bg", "relative_intensity": null, "raman_active": true, "kinetic_energy": "N 70%, Rb 19%"}, {"frequency_cm-1": 95, "symmetry": "Au (∥ b)", "relative_intensity": 0, "raman_active": false, "kinetic_energy": "N 56%, Ba 44%"}, {"frequency_cm-1": 96, "symmetry": "Ag", "relative_intensity": null, "raman_active": true, "kinetic_energy": "Ba 93%"}, {"frequency_cm-1": 103, "symmetry": "Au (∥ b)", "relative_intensity": 2, "raman_active": false, "kinetic_energy": "N 91%", "motion": "shifts N₃ groups"}, {"frequency_cm-1": 103, "symmetry": "Ag", "relative_intensity": null, "raman_active": true, "kinetic_energy": "Ba 86%"}, {"frequency_cm-1": 104, "symmetry": "Bu (⊥ b)", "relative_intensity": 0, "raman_active": false, "kinetic_energy": "N 81%, Rb 16%", "motion": "shifts N₃ groups"}, {"frequency_cm-1": 109, "symmetry": "Bg", "relative_intensity": null, "raman_active": true, "kinetic_energy": "Ba 53%, N 41%"}, {"frequency_cm-1": 111, "symmetry": "Au (∥ b)", "relative_intensity": 0, "raman_active": false, "kinetic_energy": "N 74%, Ba 21%", "motion": "shifts N₃ groups"}, {"frequency_cm-1": 114, "symmetry": "Bu (⊥ b)", "relative_intensity": 5, "raman_active": false, "kinetic_energy": "N 80%, Ba 18%", "motion": "shifts N₃ groups"}, {"frequency_cm-1": 116, "symmetry": "Au (∥ b)", "relative_intensity": 0, "raman_active": false, "kinetic_energy": "N 86%", "motion": "shifts N₃ groups"}, {"frequency_cm-1": 118, "symmetry": "Bg", "relative_intensity": null, "raman_active": true, "kinetic_energy": "N 93%"}, {"frequency_cm-1": 121, "symmetry": "Ag", "relative_intensity": null, "raman_active": true, "kinetic_energy": "N 84%"}, {"frequency_cm-1": 121, "symmetry": "Bu (⊥ b)", "relative_intensity": 1, "raman_active": false, "kinetic_energy": "N 94%", "motion": "shifts N₃ groups"}, {"frequency_cm-1": 125, "symmetry": "Bu (⊥ b)", "relative_intensity": 7, "raman_active": false, "kinetic_energy": "N 76%, Ba 19%", "motion": "shifts N₃ groups"}, {"frequency_cm-1": 127, "symmetry": "Au (∥ b)", "relative_intensity": 0, "raman_active": false, "kinetic_energy": "N 90%", "motion": "shifts N₃ groups"}, {"frequency_cm-1": 131, "symmetry": "Bu (⊥ b)", "relative_intensity": 0, "raman_active": false, "kinetic_energy": "N 85%", "motion": "shifts N₃ groups"}, {"frequency_cm-1": 137, "symmetry": "Ag", "relative_intensity": null, "raman_active": true, "kinetic_energy": "N 86%", "motion": "shifts N₃ groups"}, {"frequency_cm-1": 137, "symmetry": "Au (∥ b)", "relative_intensity": 3, "raman_active": false, "kinetic_energy": "N 89%", "motion": "shifts N₃ groups"}, {"frequency_cm-1": 140, "symmetry": "Au (∥ b)", "relative_intensity": 3, "raman_active": false, "kinetic_energy": "N 86%", "motion": "shifts N₃ groups"}, {"frequency_cm-1": 141, "symmetry": "Ag", "relative_intensity": null, "raman_active": true, "kinetic_energy": "N 95%", "motion": "shifts N₃ groups"}, {"frequency_cm-1": 145, "symmetry": "Bg", "relative_intensity": null, "raman_active": true, "kinetic_energy": "N 81%, Ba 19%"}, {"frequency_cm-1": 152, "symmetry": "Bu (⊥ b)", "relative_intensity": 0, "raman_active": false, "kinetic_energy": "N 92%", "motion": "shifts N₃ groups"}, {"frequency_cm-1": 157, "symmetry": "Ag", "relative_intensity": null, "raman_active": true, "kinetic_energy": "N 95%", "motion": "shifts N₃ groups"}, {"frequency_cm-1": 160, "symmetry": "Au (∥ b)", "relative_intensity": 0, "raman_active": false, "kinetic_energy": "N 95%", "motion": "shifts N₃ groups"}, {"frequency_cm-1": 161, "symmetry": "Bg", "relative_intensity": null, "raman_active": true, "kinetic_energy": "N 89%"}, {"frequency_cm-1": 163, "symmetry": "Au (∥ b)", "relative_intensity": 1, "raman_active": false, "kinetic_energy": "N 83%, Ba 17%", "motion": "shifts N₃ groups"}, {"frequency_cm-1": 164, "symmetry": "Bu (⊥ b)", "relative_intensity": 0, "raman_active": false, "kinetic_energy": "N 99%", "motion": "shifts N₃ groups"}, {"frequency_cm-1": 166, "symmetry": "Bg", "relative_intensity": null, "raman_active": true, "kinetic_energy": "N 89%"}, {"frequency_cm-1": 169, "symmetry": "Ag", "relative_intensity": null, "raman_active": true, "kinetic_energy": "N 91%", "motion": "turns N₃ groups"}, {"frequency_cm-1": 169, "symmetry": "Bu (⊥ b)", "relative_intensity": 2, "raman_active": false, "kinetic_energy": "N 96%", "motion": "shifts N₃ groups"}, {"frequency_cm-1": 172, "symmetry": "Bg", "relative_intensity": null, "raman_active": true, "kinetic_energy": "N 95%"}, {"frequency_cm-1": 173, "symmetry": "Ag", "relative_intensity": null, "raman_active": true, "kinetic_energy": "N 95%", "motion": "turns N₃ groups"}, {"frequency_cm-1": 176, "symmetry": "Au (∥ b)", "relative_intensity": 0, "raman_active": false, "kinetic_energy": "N 84%, Ba 16%", "motion": "shifts N₃ groups"}, {"frequency_cm-1": 178, "symmetry": "Bu (⊥ b)", "relative_intensity": 1, "raman_active": false, "kinetic_energy": "N 94%", "motion": "shifts N₃ groups"}, {"frequency_cm-1": 184, "symmetry": "Bg", "relative_intensity": null, "raman_active": true, "kinetic_energy": "N 99%", "motion": "turns N₃ groups"}, {"frequency_cm-1": 184, "symmetry": "Au (∥ b)", "relative_intensity": 0, "raman_active": false, "kinetic_energy": "N 95%", "motion": "shifts N₃ groups"}, {"frequency_cm-1": 187, "symmetry": "Ag", "relative_intensity": null, "raman_active": true, "kinetic_energy": "N 98%", "motion": "turns N₃ groups"}, {"frequency_cm-1": 194, "symmetry": "Bu (⊥ b)", "relative_intensity": 1, "raman_active": false, "kinetic_energy": "N 96%", "motion": "shifts N₃ groups"}, {"frequency_cm-1": 194, "symmetry": "Bg", "relative_intensity": null, "raman_active": true, "kinetic_energy": "N 98%"}, {"frequency_cm-1": 195, "symmetry": "Ag", "relative_intensity": null, "raman_active": true, "kinetic_energy": "N 99%", "motion": "turns N₃ groups"}, {"frequency_cm-1": 197, "symmetry": "Bg", "relative_intensity": null, "raman_active": true, "kinetic_energy": "N 99%", "motion": "turns N₃ groups"}, {"frequency_cm-1": 203, "symmetry": "Bu (⊥ b)", "relative_intensity": 0, "raman_active": false, "kinetic_energy": "N 99%", "motion": "shifts N₃ groups"}, {"frequency_cm-1": 206, "symmetry": "Au (∥ b)", "relative_intensity": 0, "raman_active": false, "kinetic_energy": "N 98%", "motion": "shifts N₃ groups"}, {"frequency_cm-1": 210, "symmetry": "Ag", "relative_intensity": null, "raman_active": true, "kinetic_energy": "N 99%", "motion": "turns N₃ groups"}, {"frequency_cm-1": 214, "symmetry": "Bg", "relative_intensity": null, "raman_active": true, "kinetic_energy": "N 98%", "motion": "turns N₃ groups"}, {"frequency_cm-1": 224, "symmetry": "Au (∥ b)", "relative_intensity": 0, "raman_active": false, "kinetic_energy": "N 97%"}, {"frequency_cm-1": 227, "symmetry": "Ag", "relative_intensity": null, "raman_active": true, "kinetic_energy": "N 99%", "motion": "turns N₃ groups"}, {"frequency_cm-1": 230, "symmetry": "Bu (⊥ b)", "relative_intensity": 0, "raman_active": false, "kinetic_energy": "N 98%", "motion": "turns N₃ groups"}, {"frequency_cm-1": 232, "symmetry": "Bg", "relative_intensity": null, "raman_active": true, "kinetic_energy": "N 100%", "motion": "turns N₃ groups"}, {"frequency_cm-1": 238, "symmetry": "Bg", "relative_intensity": null, "raman_active": true, "kinetic_energy": "N 97%", "motion": "turns N₃ groups"}, {"frequency_cm-1": 246, "symmetry": "Bu (⊥ b)", "relative_intensity": 0, "raman_active": false, "kinetic_energy": "N 99%", "motion": "turns N₃ groups"}, {"frequency_cm-1": 635, "symmetry": "Bu (⊥ b)", "relative_intensity": 0, "raman_active": false, "kinetic_energy": "N 100%", "motion": "bends N₃ groups"}, {"frequency_cm-1": 635, "symmetry": "Bg", "relative_intensity": null, "raman_active": true, "kinetic_energy": "N 100%", "motion": "bends N₃ groups"}, {"frequency_cm-1": 649, "symmetry": "Bu (⊥ b)", "relative_intensity": 0, "raman_active": false, "kinetic_energy": "N 100%", "motion": "bends N₃ groups"}, {"frequency_cm-1": 650, "symmetry": "Bg", "relative_intensity": null, "raman_active": true, "kinetic_energy": "N 100%", "motion": "bends N₃ groups"}, {"frequency_cm-1": 650, "symmetry": "Au (∥ b)", "relative_intensity": 0, "raman_active": false, "kinetic_energy": "N 100%", "motion": "bends N₃ groups"}, {"frequency_cm-1": 650, "symmetry": "Ag", "relative_intensity": null, "raman_active": true, "kinetic_energy": "N 100%", "motion": "bends N₃ groups"}, {"frequency_cm-1": 651, "symmetry": "Bu (⊥ b)", "relative_intensity": 0, "raman_active": false, "kinetic_energy": "N 100%", "motion": "bends N₃ groups"}, {"frequency_cm-1": 652, "symmetry": "Au (∥ b)", "relative_intensity": 0, "raman_active": false, "kinetic_energy": "N 100%", "motion": "bends N₃ groups"}, {"frequency_cm-1": 656, "symmetry": "Bu (⊥ b)", "relative_intensity": 0, "raman_active": false, "kinetic_energy": "N 100%", "motion": "bends N₃ groups"}, {"frequency_cm-1": 656, "symmetry": "Bg", "relative_intensity": null, "raman_active": true, "kinetic_energy": "N 100%", "motion": "bends N₃ groups"}, {"frequency_cm-1": 658, "symmetry": "Bu (⊥ b)", "relative_intensity": 0, "raman_active": false, "kinetic_energy": "N 100%", "motion": "bends N₃ groups"}, {"frequency_cm-1": 659, "symmetry": "Au (∥ b)", "relative_intensity": 0, "raman_active": false, "kinetic_energy": "N 100%", "motion": "bends N₃ groups"}, {"frequency_cm-1": 662, "symmetry": "Ag", "relative_intensity": null, "raman_active": true, "kinetic_energy": "N 100%", "motion": "bends N₃ groups"}, {"frequency_cm-1": 662, "symmetry": "Au (∥ b)", "relative_intensity": 0, "raman_active": false, "kinetic_energy": "N 100%", "motion": "bends N₃ groups"}, {"frequency_cm-1": 667, "symmetry": "Bu (⊥ b)", "relative_intensity": 0, "raman_active": false, "kinetic_energy": "N 100%", "motion": "bends N₃ groups"}, {"frequency_cm-1": 668, "symmetry": "Bg", "relative_intensity": null, "raman_active": true, "kinetic_energy": "N 100%", "motion": "bends N₃ groups"}, {"frequency_cm-1": 670, "symmetry": "Au (∥ b)", "relative_intensity": 0, "raman_active": false, "kinetic_energy": "N 100%", "motion": "bends N₃ groups"}, {"frequency_cm-1": 670, "symmetry": "Bu (⊥ b)", "relative_intensity": 0, "raman_active": false, "kinetic_energy": "N 100%", "motion": "bends N₃ groups"}, {"frequency_cm-1": 674, "symmetry": "Au (∥ b)", "relative_intensity": 0, "raman_active": false, "kinetic_energy": "N 100%", "motion": "bends N₃ groups"}, {"frequency_cm-1": 674, "symmetry": "Bu (⊥ b)", "relative_intensity": 0, "raman_active": false, "kinetic_energy": "N 100%", "motion": "bends N₃ groups"}, {"frequency_cm-1": 1367, "symmetry": "Ag", "relative_intensity": null, "raman_active": true, "kinetic_energy": "N 100%", "motion": "stretches N–N symmetrically"}, {"frequency_cm-1": 1367, "symmetry": "Bg", "relative_intensity": null, "raman_active": true, "kinetic_energy": "N 100%", "motion": "stretches N–N symmetrically"}, {"frequency_cm-1": 1381, "symmetry": "Bu (⊥ b)", "relative_intensity": 0, "raman_active": false, "kinetic_energy": "N 100%", "motion": "stretches N–N symmetrically"}, {"frequency_cm-1": 1381, "symmetry": "Au (∥ b)", "relative_intensity": 0, "raman_active": false, "kinetic_energy": "N 100%", "motion": "stretches N–N symmetrically"}, {"frequency_cm-1": 1381, "symmetry": "Bg", "relative_intensity": null, "raman_active": true, "kinetic_energy": "N 100%", "motion": "stretches N–N symmetrically"}, {"frequency_cm-1": 1381, "symmetry": "Ag", "relative_intensity": null, "raman_active": true, "kinetic_energy": "N 100%", "motion": "stretches N–N symmetrically"}, {"frequency_cm-1": 1388, "symmetry": "Bg", "relative_intensity": null, "raman_active": true, "kinetic_energy": "N 100%", "motion": "stretches N–N symmetrically"}, {"frequency_cm-1": 1388, "symmetry": "Ag", "relative_intensity": null, "raman_active": true, "kinetic_energy": "N 100%", "motion": "stretches N–N symmetrically"}, {"frequency_cm-1": 1399, "symmetry": "Au (∥ b)", "relative_intensity": 0, "raman_active": false, "kinetic_energy": "N 100%", "motion": "stretches N–N symmetrically"}, {"frequency_cm-1": 1399, "symmetry": "Ag", "relative_intensity": null, "raman_active": true, "kinetic_energy": "N 100%", "motion": "stretches N–N symmetrically"}, {"frequency_cm-1": 2108, "symmetry": "Bu (⊥ b)", "relative_intensity": 76, "raman_active": false, "kinetic_energy": "N 100%", "motion": "stretches N–N antisymmetrically"}, {"frequency_cm-1": 2112, "symmetry": "Au (∥ b)", "relative_intensity": 14, "raman_active": false, "kinetic_energy": "N 100%", "motion": "stretches N–N antisymmetrically"}, {"frequency_cm-1": 2124, "symmetry": "Ag", "relative_intensity": null, "raman_active": true, "kinetic_energy": "N 100%", "motion": "stretches N–N antisymmetrically"}, {"frequency_cm-1": 2128, "symmetry": "Au (∥ b)", "relative_intensity": 10, "raman_active": false, "kinetic_energy": "N 100%", "motion": "stretches N–N antisymmetrically"}, {"frequency_cm-1": 2132, "symmetry": "Bu (⊥ b)", "relative_intensity": 66, "raman_active": false, "kinetic_energy": "N 100%", "motion": "stretches N–N antisymmetrically"}, {"frequency_cm-1": 2141, "symmetry": "Au (∥ b)", "relative_intensity": 0, "raman_active": false, "kinetic_energy": "N 100%", "motion": "stretches N–N antisymmetrically"}, {"frequency_cm-1": 2146, "symmetry": "Bu (⊥ b)", "relative_intensity": 33, "raman_active": false, "kinetic_energy": "N 100%", "motion": "stretches N–N antisymmetrically"}, {"frequency_cm-1": 2149, "symmetry": "Ag", "relative_intensity": null, "raman_active": true, "kinetic_energy": "N 100%", "motion": "stretches N–N antisymmetrically"}, {"frequency_cm-1": 2156, "symmetry": "Au (∥ b)", "relative_intensity": 100, "raman_active": false, "kinetic_energy": "N 100%", "motion": "stretches N–N antisymmetrically"}, {"frequency_cm-1": 2183, "symmetry": "Bg", "relative_intensity": null, "raman_active": true, "kinetic_energy": "N 100%", "motion": "stretches N–N antisymmetrically"}]}, "ground_state": {"method": "r²SCAN", "program": "dft", "energy_above_hull_meV_per_atom": 49, "magnetic_order": "none"}, "notes_on_the_results": {"notes": ["The Born charges, as means over directions and each element's atoms, are 1.21 for Rb, 2.91 for Ba and −0.47 for N. A line's dipole needn't follow from the mean Born charges, since their principal values run from −3.08 to 4.29 for N."]}, "run_times": {"this_property": ["r²SCAN DFPT Γ-point phonons, permittivity and Born charges with their ground state (36 atoms, 18 k-points, further k-points of its own for the field's response): 67 s on 16 vCPUs (AMD EPYC)."]}}